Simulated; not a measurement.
{"formula": "SrCu4Sn2", "space_group": "I4/mcm", "property": "Bader charges", "method": {"name": "r²SCAN, with Bader's analysis of the density", "program": "our DFT code", "known_error": "In our tests on over 100 crystals, our DFT code's and VASP's mean charges of an element differed by 0.01 e in the median, and by about 0.3 e at most, in perchlorates, where our DFT code's match a calculation with all the electrons."}, "notes": ["A Bader charge is not an oxidation state: in a salt it's usually smaller, and in an alloy it also counts how the atoms share the space.", "Our own script averages the atoms' charges, and gives any maximum of the density on a bond between two like atoms of a non-metal or metalloid to those atoms.", "Electrons between the atoms, as in an electride, count as an atom's unless the density has a maximum there.", "The values leave out spin–orbit coupling."], "structure": {"cell": {"a": 8.182, "c": 7.737}, "sites": [["Sr", "4a", 0, 0, 0.25], ["Cu", "16l", 0.1334, 0.6334, 0.1605], ["Sn", "8h", 0.3372, 0.8372, 0]], "relaxed_in": "r²SCAN", "starting_structure": "a calculated one from the Materials Project"}, "values": {"mean_charges_e": {"Sr": 1.36, "Cu": -0.23, "Sn": -0.21}, "mean_basin_volumes_Å3": {"Sr": 19.7, "Cu": 15.1, "Sn": 24.7}}, "ground_state": {"method": "r²SCAN", "program": "our DFT code", "energy_above_hull_meV_per_atom": 34, "magnetic_order": "none"}, "run_times": {"this_property": ["Our DFT code, r²SCAN single point with Bader charges (14 atoms, 7×7×7 k-mesh): 32 s on 4 vCPUs (AMD EPYC)."]}}